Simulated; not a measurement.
{"series": "Molecular crystals with Sb bonded to Cl, N, and no metal", "what_changes": "the molecule", "about": "These values are gathered from the members' own records, and the series may have further members that aren't given here. A pair of members is compared in the methods that have both. The methods disagree on it if two put it in opposite orders, each by more than any stated margin, and it's otherwise too close to tell if one is within that margin. Signs are counted likewise. A percentage is null where the mean size is within the margin. Agreement between methods doesn't show that they're right.", "quantities": [{"quantity": "the static energy of sublimation, in kJ/mol", "methods_and_checks": ["Plane-wave PAW DFT in VASP 6.6.1, at 520 eV, without spin–orbit coupling. rev-vdW-DF2 relaxed the crystal, with its cell and in its starting symmetry unless a mode at Γ proved clearly unstable, and the free molecule. r²SCAN-D4, r²SCAN+rVV10 and, in all but the dearest crystals, PBE0-D4 are single points on those structures. The compound is taken to stay this crystal and to evaporate whole: melting, other crystal forms, the loss of a ligand and decomposition weren't calculated, so a value doesn't show that it can be sublimed. In a check against measurements, rev-vdW-DF2 met our marks for enthalpies and temperatures, but missed our mark for changes between like compounds. They're mostly halides, carbonyls, cyclopentadienyls and β-diketonates, with no amide or alkoxide. Some vibrations, single points and gases' shapes were redone after its first scores. On 69 measured crystals the enthalpy's mean error was 13% in rev-vdW-DF2, 13% in r²SCAN-D4, 19% in r²SCAN+rVV10 and 11% in PBE0-D4, with biases of +8%, +3%, +17% and +3%. Part of that is the measurements', as two of one compound differ by 13% on average, in the 39 that have several. In rev-vdW-DF2 the change between 92 like pairs was off by 14 kJ/mol (81% of its mean size), with the right sign in 40 of the 53 changes of 10 kJ/mol or more. On 29, the kelvins at which a measured pressure is reached were off by 8%, 12%, 8% and 12%, in that order of methods, and the pressures by a mean 1.0, 1.6, 1.0 and 1.7 powers of ten. For the 16 metal-organics, hypothetical packings included, log10 of the calculated pressure over the measured one averaged +1.2, +1.9, +0.1 and +2.4, and 9 M(acac)3's entropies of sublimation were 12 to 20% too high, which r²SCAN+rVV10's high enthalpies offset. Hypothetical packings were off by 24% in 25 enthalpies and 15% in 6 temperatures, in rev-vdW-DF2. The worst temperature, ZrBr4's, was off by -44%."], "members": [{"member": "C10H20ClN2Sb (CC(C)(C)[N]1C=C[N](C(C)(C)C)[Sb]1[Cl]) in Pbca, COD 7111438", "note": "In the relaxed crystal Sb–Cl is over 4% from the measured length, so the spin, the functional or the measured structure may be wrong. In the gas Sb–Cl is over 6% from the crystal's length, so the molecule's own bonding changes as it leaves.", "rev-vdW-DF2": 117.0, "r²SCAN-D4": 104.4, "r²SCAN+rVV10": 117.7, "PBE0-D4": 102.0}, {"member": "C8H18Cl2N2Sb2 (CC(C)(C)N1[Sb](Cl)N(C(C)(C)C)[Sb]1Cl) in P2_1/c, COD 4350618", "rev-vdW-DF2": 126.0, "r²SCAN-D4": 111.0, "r²SCAN+rVV10": 124.5, "PBE0-D4": 114.2}], "agreement": {"margin": 2.0, "all methods": {"on_each_member's_sign": {"agree": 2, "disagree": 0}, "on_each_pair's_order": {"agree": 1, "disagree": 0}}, "r²SCAN-D4 against rev-vdW-DF2": {"on_each_member's_sign": {"agree": 2, "disagree": 0}, "on_each_pair's_order": {"agree": 1, "disagree": 0}, "mean_difference": -13.8, "mean_absolute_difference_as_percent_of_the_mean_size": 11.4, "mean_absolute_difference_in_changes_between_members_as_percent_of_their_mean_size": 26.7}, "r²SCAN+rVV10 against rev-vdW-DF2": {"on_each_member's_sign": {"agree": 2, "disagree": 0}, "on_each_pair's_order": {"agree": 1, "disagree": 0}, "mean_difference": -0.4, "mean_absolute_difference_as_percent_of_the_mean_size": 0.9, "mean_absolute_difference_in_changes_between_members_as_percent_of_their_mean_size": 24.4}, "PBE0-D4 against rev-vdW-DF2": {"on_each_member's_sign": {"agree": 2, "disagree": 0}, "on_each_pair's_order": {"agree": 1, "disagree": 0}, "mean_difference": -13.4, "mean_absolute_difference_as_percent_of_the_mean_size": 11.0, "mean_absolute_difference_in_changes_between_members_as_percent_of_their_mean_size": 35.6}}}]}